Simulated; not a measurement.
{"formula": "Tl3CeBr6", "space_group": "P2_1/c", "property": "electric field gradients and quadrupole couplings", "method": {"name": "r²SCAN+U (U = 1 eV on Ce)", "program": "dft", "known_error": "In our tests on 74 crystals, none a known magnet or with a U, 83 quadrupole couplings lay typically 10% from the measured ones, but small ones can be far off, and in four salts with nearly degenerate d orbitals Fe's Mössbauer splittings were mostly 1.6 to 3 times too large."}, "notes": ["The gradients are for atoms at rest. Vzz is the tensor's principal value of largest size. A coupling is the size of eQVzz/h, for the isotope's tabulated quadrupole moment Q (Stone, IAEA, INDC(NDS)-0833, 2021). A site's number counts its element's sites in the structure's order.", "Spin–orbit coupling is left out, which can move the gradients at and beside Tl and Ce. In our tests it moved some heavy elements' by next to nothing, and Bi's in Bi₂Se₃ by over half.", "We haven't compared a gradient at Tl1 and Tl2 with measurement, so the known error doesn't cover it.", "The gradients are those of the magnetic state, whose order, uneven filling of the orbitals or slight distortion can give a site a gradient or an asymmetry that the structure's symmetry forbids. Where it makes a site's atoms differ, the largest is given. An NQR line leaves out the hyperfine field of that order, which would split it.", "The remaining notes are on the crystal's structure and ground state.", "In our tests on UO₂, CeO₂ and CeF₃, the gap in r²SCAN+U was about 1 to 3 eV too narrow (against the measured gaps in Chen and Kaltsoyannis, J. Phys. Chem. C 126, 11426, 2022; Lukens et al., Chemical Science, 2023; and Itoh et al., Journal of Luminescence, 2009).", "r²SCAN+U can choose the wrong magnetic order, or give one to a crystal that really has none."], "caution": "Some of these results are doubtful; see the notes after them.", "values": {"sites": {"Tl1": {"Vzz_1e21_V_per_m2": 4.3, "asymmetry": 0.92}, "Tl2": {"Vzz_1e21_V_per_m2": 5.57, "asymmetry": 0.31}, "Ce": {"Vzz_1e21_V_per_m2": null}, "Br1": {"Vzz_1e21_V_per_m2": 4.47, "asymmetry": 0.05, "Vzz_axis": "at 23° to its shortest bond (to Ce)", "isotope": "79Br", "quadrupole_coupling_size_MHz": 33.3, "highest_NQR_line_MHz": 16.7}, "Br2": {"Vzz_1e21_V_per_m2": 7.7, "asymmetry": 0.49, "Vzz_axis": "towards a neighbouring Ce", "isotope": "79Br", "quadrupole_coupling_size_MHz": 57.5, "highest_NQR_line_MHz": 29.8}, "Br3": {"Vzz_1e21_V_per_m2": -6.58, "asymmetry": 0.2, "Vzz_axis": "at 77° to its shortest bond (to Ce)", "isotope": "79Br", "quadrupole_coupling_size_MHz": 49.1, "highest_NQR_line_MHz": 24.7}}}, "structure": {"cell": {"a": 7.733, "b": 8.691, "c": 13.078, "beta": 121.07}, "sites": [["Tl", "2a", 0, 0, 0], ["Tl", "4e", 0.1964, 0.0901, 0.7348], ["Ce", "2d", 0.5, 0, 0.5], ["Br", "4e", 0.1354, 0.1651, 0.4499], ["Br", "4e", 0.2629, 0.7161, 0.4177], ["Br", "4e", 0.4147, 0.0664, 0.2594]], "relaxed_in": "r²SCAN+U (U = 1 eV on Ce)", "starting_structure": "a calculated one from the Open Quantum Materials Database"}, "ground_state": {"method": "r²SCAN+U", "program": "dft", "energy_above_hull_meV_per_atom": 27, "magnetic_order": "ferromagnetic", "kind_of_order_is_decided_in_this_method": false}, "notes_on_the_results": {"notes": ["In 10²¹ V/m², Vzz comes out as −1.02 (asymmetry 0.67) at Ce. That isn't given as a value, since the f shell may be partly filled, and this calculation can't be relied on for which of its orbitals are filled.", "By Löwdin's projections, Br1's p orbital along the axis of Vzz holds 1.75 electrons, and the two across it 1.82 each on average; Br2's p orbital along the axis of Vzz holds 1.74 electrons, and the two across it 1.84 each on average; Br3's p orbital along the axis of Vzz holds 1.85 electrons, and the two across it 1.77 each on average. These counts move charge from anions to cations, so they compare only between sites with like neighbours, and to about 0.03 electron. In our tests an imbalance of under 0.2 electron followed the gradient poorly.", "Where the asymmetry is near 1, Vzz's sign and axis say little.", "The remaining notes are on the crystal's structure and ground state.", "The magnetic order is undecided, since the lowest states are too close to rank with confidence. The spins lie 7.7 Å or more apart and hardly couple, so they would be paramagnetic at all but the lowest temperatures.", "The electrons with a U may settle in several states, and this is the lowest that a search found in this cell."]}, "run_times": {"this_property": ["r²SCAN+U single point with electric field gradients (20 atoms, 60 k-points, spin-polarised): 1.8 min on 16 vCPUs (Intel Xeon).", "r²SCAN+U single point (20 atoms, 60 k-points, spin-polarised): 2.3 min on 16 vCPUs (Intel Xeon).", "Together these used 66 vCPU-minutes."]}}